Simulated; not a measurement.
{"formula": "BeCdSn2As4", "space_group": "I-42m", "property": "surface energy and band edges", "of": {"face": "(0 0 1)", "terminations": ["half a plane of BeCd, with 2 As at 1.27 Å beneath it as cut", "half a plane of BeCd, with 2 As at 1.27 Å beneath it as cut"]}, "method": {"name": "r²SCAN+rVV10 on a slab, with HSE06 for the band edges that are marked so", "program": "dft", "known_error": "In our tests on ten faces, ionisation energies were on average 0.4 eV off in HSE06 and 0.8 in r²SCAN, and up to 1.1 and 1.7 too low (MgO), and seven faces' affinities 0.3 and 0.4 eV off on average, and up to 0.9 and 1.2; the surface energy is untested."}, "notes": ["The cut leaves half of one plane on each side, and a face that ends in a whole plane can have very different values.", "The cut breaks 5.8 Be–As (2.26 Å) and 5.8 Cd–As (2.62 Å) bonds per nm², for the two new faces together.", "The slab's two sides end in the same planes, but their atoms may lie differently, so its energy and stress are their means, and any pair of numbers has one for each.", "The slab is bare and stoichiometric. A learned potential (PET-OMat) chose its cut and starting positions, from which r²SCAN+rVV10 relaxed it, with its middle held. A reconstruction may have been missed.", "The remaining notes are on the crystal's structure and ground state.", "With spin–orbit coupling a gap in r²SCAN+rVV10 is usually too narrow, so it needn't be nearer the real one than the gap without."], "caution": "Some of these results are doubtful; see the notes after them.", "structure": {"cell": {"a": 5.879, "c": 11.437}, "sites": [["Be", "2a", 0, 0, 0], ["Cd", "2b", 0, 0, 0.5], ["Sn", "4d", 0, 0.5, 0.25], ["As", "8i", 0.2242, 0.2242, 0.1113]], "relaxed_in": "r²SCAN+rVV10", "starting_structure": "a calculated one from the Alexandria database", "slab": {"atoms": 64, "thickness_A": 22.9, "surface_cell": {"a": 8.31, "b": 8.31, "gamma": 90.0}}}, "values": {"mean_surface_energy_J_per_m2": 0.86, "ionisation_energy_eV": [5.3, 4.74], "electron_affinity_eV": [4.97, 4.42], "ionisation_energy_hse06_eV": [5.45, 4.87], "electron_affinity_hse06_eV": [4.78, 4.2], "mean_tensile_surface_stress_averaged_over_directions_N_per_m": 0.7, "outer_atoms_move_out_from_slab_middle_A": [{"Be": -1.28, "Cd": 1.59}, {"Be": -1.27, "Cd": -0.91}]}, "ground_state": {"method": "r²SCAN+rVV10", "program": "dft", "energy_above_hull_meV_per_atom": 10, "magnetic_order": "none"}, "notes_on_the_results": {"notes": ["Relaxing forms new As–As bonds of 2.47 Å.", "It moves Cd atoms by up to 1.6 Å, so the values are of a face that has rearranged, and may no longer end as it was cut.", "The values leave out spin–orbit coupling, which takes the crystal's gap from 0.33 to 0.23 eV, and can move both band edges.", "The remaining notes are on the crystal's structure and ground state.", "In r²SCAN+rVV10, a gap as narrow as this crystal's is often half the real one, or less."]}, "run_times": {"this_property": ["The learned potential PET-OMat, first guess at the structure, which DFT may not use (8 atoms): 9 s on 4 vCPUs (Intel Xeon).", "The learned potential PET-OMat, screening and relaxations of candidate slabs, 4 runs (at most 128 atoms): from 47 s (1 face) to 5.8 min (13 faces) on 16 vCPUs, summing to 8.8 min.", "r²SCAN+rVV10 single point, 36 runs: from 15 s (48 atoms, 4 k-points, cell with vacuum) to 7.8 min (128 atoms, 21 k-points, cell with vacuum) on 16 vCPUs (AMD EPYC), summing to 63 min.", "r²SCAN+rVV10 single point, 5 runs: from 18 s (8 atoms, 144 k-points) to 59 s (16 atoms, 120 k-points) on 4 vCPUs (AMD EPYC), summing to 3.0 min.", "r²SCAN+rVV10 single point, 3 runs: from 24 s (8 atoms, 150 k-points) to 59 s (8 atoms, 1,372 k-points) on 4 vCPUs, summing to 1.8 min.", "r²SCAN+rVV10 relaxation in a fixed cell, 11 runs (cell with vacuum): from 28 s (24 atoms, 16 k-points, 6 steps) to 6.2 min (80 atoms, 18 k-points, 7 steps) on 16 vCPUs (AMD EPYC), summing to 27 min.", "r²SCAN+rVV10 single point with band energies (64 atoms, 16 k-points, bands at 16 k-points, cell with vacuum): 2.3 min on 16 vCPUs (AMD EPYC).", "r²SCAN+rVV10 single point with band energies, 2 runs (8 atoms, bands at 1 k-point): 7 s (75 k-points) and 9 s (5×5×5 k-mesh) on 4 vCPUs (AMD EPYC).", "HSE06 single point with band energies (8 atoms, 75 k-points, bands at 1 k-point): 32 s on 16 vCPUs (AMD EPYC).", "HSE06 single point, 4 runs (cell with vacuum): from 57 s (24 atoms, 9 k-points) to 5.3 min (48 atoms, 6 k-points) on 16 vCPUs (AMD EPYC), summing to 13 min.", "Together these used 31 vCPU-hours.", "These runs were for 8 cuts of its faces together."]}}